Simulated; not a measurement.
{"formula": "CrRuRh4", "space_group": "C2/m", "property": "Bader charges", "method": {"name": "r²SCAN, with Bader's analysis of the density", "program": "our DFT code", "known_error": "In our tests on over 100 crystals, our DFT code's and VASP's mean charges of an element differed by 0.01 e in the median, and by about 0.3 e at most, in perchlorates, where our DFT code's match a calculation with all the electrons."}, "notes": ["A Bader charge is not an oxidation state: in a salt it's usually smaller, and in an alloy it also counts how the atoms share the space.", "Our own script averages the atoms' charges, and gives any maximum of the density on a bond between two like atoms of a non-metal or metalloid to those atoms.", "Electrons between the atoms, as in an electride, count as an atom's unless the density has a maximum there.", "The remaining notes are on the crystal's structure and ground state.", "r²SCAN puts the magnetic metals Cr, Fe and Co too low in energy beside many of their compounds, so one that has been made can seem unstable, most of all where that element is among its competing phases.", "r²SCAN can give a metal moments that are too large, or that the real one lacks, and can choose the wrong order."], "values": {"mean_charges_e": {"Cr": 1.0, "Ru": 0.05, "Rh": -0.26}, "mean_basin_volumes_Å3": {"Cr": 9.6, "Ru": 14.1, "Rh": 14.5}}, "structure": {"cell": {"a": 4.624, "b": 8.094, "c": 4.627, "beta": 109.34}, "sites": [["Cr", "2a", 0, 0, 0], ["Ru", "2d", 0, 0.5, 0.5], ["Rh", "4g", 0, 0.3371, 0], ["Rh", "4h", 0, 0.1654, 0.5]], "relaxed_in": "r²SCAN", "starting_structure": "a calculated one from the Alexandria database"}, "ground_state": {"method": "r²SCAN", "program": "our DFT code", "energy_above_hull_meV_per_atom": 58, "magnetic_order": "ferromagnetic"}, "run_times": {"this_property": ["Our DFT code, r²SCAN single point with Bader charges (6 atoms, 972 k-points, spin-polarised): 42 s on 16 vCPUs (Intel Xeon)."]}}